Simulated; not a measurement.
{"formula": "TlMnPdCl6", "space_group": "P1", "property": "relaxed structure and formation energy", "method": {"name": "r²SCAN+U+rVV10 (U = 1.7 eV on Mn)", "program": "our DFT code", "known_error": "On oxides and halides with a U in our tests, it missed measured formation enthalpies by 0.03 eV per atom and volumes by 2% on average. Its competing phases and elements may have used any of our builds. Put on one zero, their energies agreed within 0.13 meV per atom in nine of ten, but about one magnetic run in fifty ended in another state."}, "notes": ["A learned potential took the relaxation's first steps, and DFT finished it. No distortion of lower symmetry was looked for, except any that an order of spins or orbitals brings, so the crystal may be unstable against one.", "The values with spin–orbit coupling rest on a further run, with no atom moved and the spins started along c. All the others leave it out. In our tests on six compounds, our DFT code and VASP differed by 0.01 eV per atom on average in the coupling's effect on the formation energy.", "The hull is built from a list of measured and predicted phases of these elements, in the same method. Most of those were relaxed by a learned potential and then loosely by DFT, which in a few left the potential's cell as it was.", "The energies of the metals with a U, and of O₂, F₂ and Cl₂, each have a shift that is fitted to measured formation enthalpies.", "A label such as Cl1 counts that element's sites, in the structure's order.", "Our list of phases has no other structure of this formula, so none was compared.", "In our tests on five chlorides and bromides, the gap in r²SCAN with a U was up to 1.5 eV too narrow.", "r²SCAN+U+rVV10 can choose the wrong magnetic order, or give one to a crystal that really has none."], "caution": "Some of these results are doubtful; see the notes after them.", "structure": {"cell": {"a": 5.847, "b": 6.401, "c": 7.379, "alpha": 85.34, "beta": 63.08, "gamma": 79.05}, "sites": [["Tl", "1a", 0, 0, 0], ["Mn", "1a", 0.6917, 0.5746, 0.5705], ["Pd", "1a", 0.3181, 0.3269, 0.4435], ["Cl", "1a", -0.082, 0.2243, 0.6234], ["Cl", "1a", 0.2729, 0.4854, 0.7355], ["Cl", "1a", 0.3929, 0.1618, 0.1553], ["Cl", "1a", 0.6056, 0.7462, 0.8515], ["Cl", "1a", 0.7039, 0.4596, 0.2711], ["Cl", "1a", 1.0054, 0.76, 0.3768]], "relaxed_in": "r²SCAN+U+rVV10 (U = 1.7 eV on Mn)", "before_relaxation": {"source": "a calculated one from the Alexandria database", "space_group": "P1", "cell": {"a": 5.98, "b": 7.058, "c": 7.293, "alpha": 88.92, "beta": 69.11, "gamma": 76.06}, "sites": [["Tl", "1a", 0, 0, 0], ["Mn", "1a", 0.7442, 0.5829, 0.5557], ["Pd", "1a", 0.3733, 0.342, 0.4352], ["Cl", "1a", 0.0009, 0.2673, 0.6106], ["Cl", "1a", 0.3607, 0.514, 0.7118], ["Cl", "1a", 0.4268, 0.1599, 0.1569], ["Cl", "1a", 0.6723, 0.7572, 0.829], ["Cl", "1a", 0.7276, 0.4494, 0.2705], ["Cl", "1a", 0.9959, 0.7543, 0.3688]]}}, "values": {"formation_energy_eV_per_atom": -0.98, "energy_above_hull_meV_per_atom": 125, "band_gap_eV": 0.53, "gap_is_direct": false, "least_direct_gap_eV": 0.67, "density_g_per_cm3": 3.97, "volume_Å3_per_atom": 26.86, "magnetic_order": "ferromagnetic", "kind_of_order_is_decided_in_this_method": false, "net_moment_μB_per_formula_unit": 4.0, "formation_energy_with_spin_orbit_eV_per_atom": -0.959, "band_gap_with_spin_orbit_eV": 0.5, "dimensions_of_bonding": 3, "is_polar": true, "nearest_neighbours_Å": {"Mn–Cl": 2.23, "Pd–Cl": 2.28, "Tl–Cl": 3.08}, "neighbours": {"Tl": "9 Cl at 3.08 to 3.75 Å [1 more Cl at 4.12 Å]", "Mn": "5 Cl (2 at 2.23, 2 at 2.35 and 1 at 2.48 Å) [MnCl₅ square pyramid]", "Pd": "5 Cl (4 at 2.28 to 2.34 and 1 at 3.15 Å) [PdCl₄ square]", "Cl1 and Cl5": "1 Pd at 2.30 to 2.32 Å, 1 Mn at 2.35 to 2.48 Å (Pd–Cl–Mn 92 to 93°) and 1 Tl at 3.21 to 3.40 Å", "Cl2": "1 Pd at 2.34 Å, 1 Mn at 2.35 Å (Pd–Cl–Mn 93°) and 2 Tl at 3.67 and 3.75 Å", "Cl3": "1 Pd at 2.28 Å and 2 Tl at 3.18 and 3.34 Å", "Cl4": "1 Mn at 2.23 Å and 2 Tl at 3.31 and 3.63 Å", "Cl6": "1 Mn at 2.23 Å, 1 Tl at 3.08 Å and 1 Pd at 3.15 Å"}, "shortest_distances_of_other_pairs_Å": {"Mn–Pd": 3.4}, "lowest_mixture_of_other_formulas": [{"formula": "Tl2PdCl6", "space_group": "Fm-3m", "share_of_atoms": 0.5, "formation_energy_eV_per_atom": -0.908, "structure_is_by_analogy": true}, {"formula": "MnCl2", "space_group": "R-3m", "share_of_atoms": 0.333, "formation_energy_eV_per_atom": -1.635, "structure_is_from": "the Materials Project"}, {"formula": "PdCl2", "space_group": "P2_1/c", "share_of_atoms": 0.167, "formation_energy_eV_per_atom": -0.637, "structure_is_from": "the Materials Project"}], "energy_above_that_mixture_meV_per_atom": 125}, "notes_on_the_results": {"notes": ["Another state ties with parallel spins, which are shown by convention.", "The crystal's relaxation moved far from the starting structure.", "Through its 9 Cl, Tl shares edges with 2 Tl, 1 Mn and 2 Pd, and corners with 2 Tl, 5 Mn and 3 Pd. Through its 5 Cl, Mn shares edges with 1 Tl and 2 Pd, and corners with 5 Tl. Through its 5 Cl, Pd shares edges with 2 Tl and 2 Mn, and corners with 3 Tl.", "The formation energy is relative to hcp Tl, Mn's fitted energy, fcc Pd (ferromagnetic in r²SCAN+rVV10, unlike the real metal; the moments lower that metal by about 10 meV per Pd atom) and Cl₂'s fitted energy.", "The magnetic order is undecided, since the lowest states are too close to rank with confidence.", "The gap depends on the order: in r²SCAN+U+rVV10 and on the same k-points, another state, with opposed spins and no net moment, has a gap that is 0.08 eV wider.", "Occupations of the d shells' natural orbitals, out of 1 for each spin, with U = 1.7 eV on Mn: Mn, majority 1.00 × 3, 0.99, 0.63 and minority 0.25, 0.12, 0.08, 0.07, 0.06.", "The electrons with a U may settle in several states, and this is the lowest that a search found in this cell.", "The band gap is indirect, from the zone-boundary point k = (0.5, 0, 0.5) to the zone-boundary point k = (0.5, 0.5, 0). Both edges of the gap belong to the majority spin. The least direct gap within one spin lies at the zone-boundary point k = (0.5, 0.5, 0). Here k is in the reciprocal axes of the conventional cell."]}, "run_times": {"relaxation_and_ground_state": ["The learned potential PET-OMat, first guess at the structure, which DFT may not use (9 atoms): 10 s on 4 vCPUs (AMD EPYC).", "Our DFT code, r²SCAN+U+rVV10 single point, 4 runs (9 atoms, spin-polarised): from 14 s (24 k-points, light settings) to 22 s (36 k-points) on 4 vCPUs, summing to 67 s.", "Our DFT code, r²SCAN+U+rVV10 single point, 20 runs (spin-polarised): from 5 s (9 atoms, 64 k-points, light settings) to 41 s (18 atoms, 32 k-points, light settings) on 16 vCPUs, summing to 5.3 min.", "Our DFT code, r²SCAN+U+rVV10 search for the lowest filling of the orbitals, 2 runs (9 atoms, 12 k-points, spin-polarised, light settings): 14 to 20 s each on 4 vCPUs (AMD EPYC).", "Our DFT code, r²SCAN+U+rVV10 relaxation, 5 runs (spin-polarised): from 12 s (9 atoms, 80 k-points, 2 steps) to 63 s (18 atoms, 96 k-points, 2 steps) on 16 vCPUs, summing to 2.6 min.", "Our DFT code, r²SCAN+U+rVV10 single point with band energies, 4 runs (9 atoms, spin-polarised): from 17 s (192 k-points, bands at 77 k-points) to 40 s (192 k-points, bands at 301 k-points) on 16 vCPUs, summing to 1.7 min.", "Our DFT code, r²SCAN+U+rVV10+SOC single point with band energies (9 atoms, 60 k-points, bands at 20 k-points): 14 s on 16 vCPUs (AMD EPYC).", "Together these used 2.8 vCPU-hours."]}}